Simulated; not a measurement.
{"formula": "ScCrAs2", "space_group": "R-3m", "property": "electric field gradients and quadrupole couplings", "method": {"name": "r²SCAN", "program": "dft", "known_error": "In our tests on 74 crystals, none a known magnet or with a U, 83 quadrupole couplings lay typically 10% from the measured ones, but small ones can be far off, and in four salts with nearly degenerate d orbitals Fe's Mössbauer splittings were mostly 1.6 to 3 times too large."}, "notes": ["The gradients are for atoms at rest. Vzz is the tensor's principal value of largest size. A coupling is the size of eQVzz/h, for the isotope's tabulated quadrupole moment Q (Stone, IAEA, INDC(NDS)-0833, 2021).", "The gradients are those of the magnetic state, whose order, uneven filling of the orbitals or slight distortion can give a site a gradient or an asymmetry that the structure's symmetry forbids. Where it makes a site's atoms differ, the largest is given. An NQR line leaves out the hyperfine field of that order, which would split it.", "The remaining notes are on the crystal's structure and ground state.", "r²SCAN puts the magnetic metals Cr, Fe and Co too low in energy beside many of their compounds, so one that has been made can seem unstable, most of all where that element is among its competing phases.", "r²SCAN can give a metal moments that are too large, or that the real one lacks, and can choose the wrong order."], "caution": "Some of these results are doubtful; see the notes after them.", "structure": {"cell": {"a": 3.796, "c": 17.776}, "sites": [["Sc", "3a", 0, 0, 0], ["Cr", "3b", 0, 0, 0.5], ["As", "6c", 0, 0, 0.2424]], "relaxed_in": "r²SCAN", "starting_structure": "a calculated one from the Alexandria database"}, "values": {"sites": {"Sc": {"Vzz_1e21_V_per_m2": 0.71, "asymmetry": 0.0, "isotope": "45Sc", "quadrupole_coupling_size_MHz": 3.8, "highest_NQR_line_MHz": 0.814}, "Cr": {"Vzz_1e21_V_per_m2": 1.67, "asymmetry": 0.0, "isotope": "53Cr", "quadrupole_coupling_size_MHz": 6.06, "highest_NQR_line_MHz": 3.03}, "As": {"Vzz_1e21_V_per_m2": 1.12, "asymmetry": 0.0, "Vzz_axis": "along c", "isotope": "75As", "quadrupole_coupling_size_MHz": 8.42, "highest_NQR_line_MHz": 4.21}}}, "ground_state": {"method": "r²SCAN", "program": "dft", "energy_above_hull_meV_per_atom": 62, "magnetic_order": "ferromagnetic"}, "notes_on_the_results": {"notes": ["By Löwdin's projections, As's p orbital along the axis of Vzz holds 1.33 electrons, and the two across it 1.35 each on average. These counts move charge from anions to cations, so they compare only between sites with like neighbours, and to about 0.03 electron. In our tests an imbalance of under 0.2 electron followed the gradient poorly.", "At Sc and Cr, a coarser mesh of k-points may change the gradient by up to a quarter, or by 0.04 × 10²¹ V/m² where it is small."]}, "run_times": {"this_property": ["r²SCAN single point with electric field gradients, 2 runs (4 atoms, spin-polarised): 33 s (5,324 k-points) and 63 s (13,500 k-points) on 16 vCPUs.", "r²SCAN single point (4 atoms, 3,136 k-points, spin-polarised): 26 s on 16 vCPUs (AMD EPYC).", "Together these used 33 vCPU-minutes."]}}